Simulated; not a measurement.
{"formula": "CuInCr4Se8", "space_group": "F-43m", "property": "band gap and magnetic moments under pressure", "method": {"name": "r²SCAN, from cells of slightly less and more volume with the shape and atoms relaxed, at 0 K", "program": "dft", "known_error": "In our tests of r²SCAN on nine mostly stiff crystals without moments, the gap's dE/d ln V was on average 1.0 eV from the measured one and its dE/dP 7 meV per GPa, though a soft crystal's error per GPa can be many times that, and those tests say nothing of a magnet's slopes."}, "notes": ["The remaining notes are on the crystal's structure and ground state.", "r²SCAN can choose the wrong magnetic order, or give one to a crystal that really has none."], "caution": "The crystal's structure or ground state is in some doubt; see the notes after the results.", "structure": {"cell": {"a": 10.637}, "sites": [["Cu", "4a", 0, 0, 0], ["In", "4c", 0.25, 0.25, 0.25], ["Cr", "16e", 0.6295, 0.6295, 0.6295], ["Se", "16e", 0.3892, 0.3892, 0.3892], ["Se", "16e", 0.8667, 0.8667, 0.8667]], "relaxed_in": "r²SCAN", "starting_structure": "a calculated one from the Materials Project"}, "values": {"gap_slope_with_pressure_meV_per_GPa": -14.4, "gap_slope_with_log_volume_eV": 1.09, "least_direct_gap_slope_with_log_volume_eV": 1.1, "log_moment_slope_with_log_volume": 0.51, "hydrostatic_bulk_modulus_GPa": 75.5}, "ground_state": {"method": "r²SCAN", "program": "dft", "energy_above_hull_meV_per_atom": 0, "band_gap_eV": 0.13, "magnetic_order": "ferromagnetic"}, "notes_on_the_results": {"notes": ["With 1% less and more volume (steps of 0.01 in ln V), and the shape and atoms relaxed, in the same magnetic order, the pressure changes by +0.77 and −0.74 GPa, which is a bulk modulus of 75.5 GPa.", "The r²SCAN gap changes by −12 meV when squeezed and by +10 meV when stretched, so dE/d ln V is 1.09 eV and dE/dP is −14.4 meV per GPa.", "The least direct gap changes by −12 meV when squeezed and by +10 meV when stretched, so its dE/d ln V is 1.10 eV and its dE/dP is −14.6 meV per GPa.", "The integral of the spin density's size, which is 1.03 μB per atom, changes by −0.51% when squeezed and by +0.51% when stretched, so d ln m/d ln V is 0.51. The net moment doesn't change.", "The remaining notes are on the crystal's structure and ground state.", "The gap depends on the magnetic order: on the k-points of the final runs in r²SCAN, an order with opposed spins at +7.5 meV per Cr has a gap about 0.6 eV wider than the given order's.", "Calculated moments can open a gap as narrow as this crystal's in one that is really a metal, as r²SCAN's do in TaSe₂, though a real gap may also be wider."]}, "run_times": {"this_property": ["r²SCAN relaxation in a fixed cell, 3 runs (14 atoms, 5×5×5 k-mesh, spin-polarised): from 14 s (1 step) to 22 s (3 steps) on 16 vCPUs (AMD EPYC), summing to 57 s.", "r²SCAN single point with band energies, 3 runs (14 atoms, 5×5×5 k-mesh, bands at 33 k-points, spin-polarised): 22 to 24 s each on 16 vCPUs (AMD EPYC), summing to 69 s.", "Together these used 34 vCPU-minutes."]}}